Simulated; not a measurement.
{"formula": "Mn3PdP2", "space_group": "Pmc2_1", "property": "electric field gradients and quadrupole couplings", "method": {"name": "r²SCAN", "program": "dft", "known_error": "In our tests on 74 crystals, none a known magnet or with a U, 83 quadrupole couplings lay typically 10% from the measured ones, but small ones can be far off, and in four salts with nearly degenerate d orbitals Fe's Mössbauer splittings were mostly 1.6 to 3 times too large."}, "notes": ["The gradients are for atoms at rest. Vzz is the tensor's principal value of largest size. A coupling is the size of eQVzz/h, for the isotope's tabulated quadrupole moment Q (Stone, IAEA, INDC(NDS)-0833, 2021). A site's number counts its element's sites in the structure's order.", "The gradients are those of the magnetic state, whose order, uneven filling of the orbitals or slight distortion can give a site a gradient or an asymmetry that the structure's symmetry forbids. Where it makes a site's atoms differ, the largest is given. An NQR line leaves out the hyperfine field of that order, which would split it.", "The remaining notes are on the crystal's structure and ground state.", "r²SCAN can give a metal moments that are too large, or that the real one lacks, and can choose the wrong order.", "r²SCAN's large moments on Mn made several metals' volumes over 5% too large in our tests."], "caution": "Some of these results are doubtful; see the notes after them.", "values": {"sites": {"Mn1": {"Vzz_1e21_V_per_m2": 0.94, "asymmetry": 0.23, "Vzz_axis": "at 51° to its shortest bond (to P)", "isotope": "55Mn", "quadrupole_coupling_size_MHz": 7.48, "highest_NQR_line_MHz": 2.22}, "Mn2": {"Vzz_1e21_V_per_m2": 1.66, "asymmetry": 0.71, "Vzz_axis": "at 57° to its shortest bond (to P)", "isotope": "55Mn", "quadrupole_coupling_size_MHz": 13.3, "highest_NQR_line_MHz": 3.67}, "Mn3": {"Vzz_1e21_V_per_m2": -1.11, "asymmetry": 0.72, "Vzz_axis": "towards a neighbouring P", "isotope": "55Mn", "quadrupole_coupling_size_MHz": 8.89, "highest_NQR_line_MHz": 2.46}, "Pd": {"Vzz_1e21_V_per_m2": null}, "P1": {"Vzz_1e21_V_per_m2": 2.11, "asymmetry": 0.75}, "P2": {"Vzz_1e21_V_per_m2": 2.81, "asymmetry": 0.81}}}, "structure": {"cell": {"a": 3.696, "b": 7.288, "c": 6.305}, "sites": [["Mn", "2a", 0, 0.0856, 0], ["Mn", "2a", 0, 0.3171, 0.3941], ["Mn", "2b", 0.5, 0.426, 0.0603], ["Pd", "2b", 0.5, 0.174, 0.6799], ["P", "2a", 0, 0.3854, 0.7756], ["P", "2b", 0.5, 0.142, 0.2819]], "relaxed_in": "r²SCAN", "starting_structure": "a guess, made by putting other elements into another crystal's structure, and relaxing or resizing it with learned potentials"}, "ground_state": {"method": "r²SCAN", "program": "dft", "energy_above_hull_meV_per_atom": 0, "magnetic_order": "ferrimagnetic"}, "notes_on_the_results": {"notes": ["In 10²¹ V/m², Vzz comes out as −3.42 (asymmetry 0.58) at Pd. That isn't given as a value, since it's what is left of large parts that cancel, on which our codes have disagreed.", "By Löwdin's projections, Mn1's d orbitals hold 5.55 electrons, and dxy + dx²−y² − (dxz + dyz)/2 − dz² is 0.00, with z along the axis of Vzz; Mn2's d orbitals hold 5.82 electrons, and dxy + dx²−y² − (dxz + dyz)/2 − dz² is +0.04, with z along the axis of Vzz; Mn3's d orbitals hold 5.59 electrons, and dxy + dx²−y² − (dxz + dyz)/2 − dz² is −0.01, with z along the axis of Vzz. These counts move charge from anions to cations, so they compare only between sites with like neighbours, and to about 0.03 electron. A positive imbalance makes Vzz more positive, but uneven p orbitals, which aren't counted, often outweigh it.", "At P1 and P2, a coarser mesh of k-points may change the gradient by up to a quarter, or by 0.04 × 10²¹ V/m² where it is small.", "Where the asymmetry is near 1, Vzz's sign and axis say little."]}, "run_times": {"this_property": ["r²SCAN single point with electric field gradients, 2 runs (12 atoms, spin-polarised): 34 s (500 k-points) and 57 s (1,008 k-points) on 16 vCPUs (AMD EPYC).", "r²SCAN single point (12 atoms, 588 k-points, spin-polarised): 51 s on 16 vCPUs (AMD EPYC).", "Together these used 38 vCPU-minutes."]}}